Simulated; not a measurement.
{"subject": "InGaZnO₄ with Hf on 11.1% of the Zn sites (1.4×10²¹ cm⁻³)", "series": ["Dopants on 11.1% of the Zn sites of InGaZnO₄ (1.4×10²¹ cm⁻³)", "Hf on Zn in InGaZnO₄"], "host": {"name": "InGaZnO₄", "space_group": "R3m", "conventional_vectors_ang": {"a": [-1.655, 2.867, 0.0], "b": [3.311, 0.0, 0.0], "c": [0.0, 0.0, -25.765]}, "about": "Its lattice was relaxed beforehand in our DFT code, with r²SCAN. It's a crystal with its Ga and Zn in separate layers. Real IGZO has those mixed, and in transistors is mostly amorphous.", "conduction_edge_at": "Γ", "valence_edge_at": "0.33 of the way from Γ to Z"}, "cell": {"about": "One neutral dopant in a periodic cell with the undoped lattice, so the dopants form an ordered array, all of them substitutional, with no pairs, clusters or compensating defects. It doesn't show whether so much can be dissolved, or how much of it would be active in a real sample. In particular, one neutral dopant can't form a negative DX centre by taking another's electron.", "formula": "Zn8In9Ga9O36Hf", "nearest_dopants_apart_ang": 9.9, "vectors_ang": [[-4.966, 8.601, 0.0], [9.932, 0.0, 0.0], [4.966, -0.956, -8.588]]}, "structure": {"method": "r²SCAN in VASP 6.6.1 (our patched build), on a k-mesh of 3×3×3, through Γ, with our own optimiser. PBEsol first relaxed 6 starts with no symmetry in a cell of 63 atoms: the dopant on its site, with its neighbours moved out or in, with a bond broken in either of two ways, and shaken. r²SCAN then relaxed the lowest few there, each with the symmetry that it nearly had, and the best once more with no symmetry and a bond stretched. That search was repeated in a cell of 28 atoms, where free electrons cost more, and its best form, if new, was tried too. A form with less symmetry is taken only if it's lower by about 0.03 eV. In r²SCAN, a dopant whose valence differs from the replaced atom's began with a moment, and unless one is given lost it, or was lower without it. A hybrid's own relaxation, which wasn't run, might trap a carrier that this leaves free.", "known_error": "The search can miss a lower form for a dopant with two or more spare electrons. ", "site": "Zn site, beside 4 O", "point_group": "m", "dopant's_move_ang": 0.05, "bonds_ang": ["O 1.967", "O 1.968", "O 1.968", "O 1.972", "O 2.291"], "the_replaced_atom's_bonds_ang": ["O 1.969", "O 1.993", "O 1.993", "O 1.993"], "atoms_near_the_dopant_ang": ["Hf 0.000 0.000 0.000", "O 0.000 1.914 0.453", "O -1.654 -0.969 0.443", "O 1.655 -0.969 0.443", "O 0.000 0.000 -1.972", "O 0.000 -0.005 2.291", "Ga -1.674 -0.985 2.567", "Ga 1.675 -0.985 2.567", "Ga 0.000 1.932 2.590", "Zn -1.706 2.907 -0.072", "Zn 1.706 2.907 -0.072", "Zn 3.378 0.016 -0.042", "Zn -3.378 0.016 -0.042", "Zn 1.674 -2.955 -0.069", "Zn -1.674 -2.955 -0.069", "In -1.682 -0.980 -3.110", "In 1.682 -0.980 -3.110", "In 0.000 1.937 -3.166", "O 3.278 -0.006 -1.991", "O -3.278 -0.006 -1.991", "O -1.630 2.838 -2.022", "O 1.630 2.838 -2.022", "O 3.308 1.908 0.514", "O -3.308 1.908 0.514", "O 0.000 -3.832 0.502", "O 1.651 -2.864 -2.023", "O -1.651 -2.864 -2.023", "O 3.293 -0.025 2.431", "O -3.293 -0.025 2.431", "O -1.662 -2.858 2.413", "O 1.662 -2.858 2.413", "O 1.638 2.849 2.445", "O -1.638 2.849 2.445"], "notes": ["This cell's shape keeps only a mirror of the crystal's symmetry."]}, "lattice_strain": {"method": "r²SCAN in VASP 6.6.1 (our patched build): the doped cell's stress, less the undoped cell's and corrected for the plane waves' cutoff and the forces left on its atoms, over the host's stiffness. This is the strain that would free the cell, to first order, averaged over the dopant's orientations. It includes the free carriers' own effect. The bands below are at the undoped lattice, and the gap's further change is the undoped host's under this strain, in r²SCAN.", "known_error": "Against measured lattices, for 17 dopants in Si, Ge, diamond, GaAs, GaSb and two oxides, the median error in the strain over the dopants' density was 0.25 Å³, or 9%, with every sign right, which passed our check. In those oxides, Nb's in SrTiO₃ was 1% too large, and Sn's in In₂O₃ 37% too small. It has no layered host.", "mean_linear_strain_percent": 0.683, "by_axis_percent": {"across c": 0.531, "along c": 0.988}, "linear_strain_over_the_dopants'_density_ang3": 5.01, "gap's_further_change_eV": -0.087}, "bands": {"method": "Each method is a self-consistent run in VASP 6.6.1 (our patched build) on the structure above, with a Gaussian smearing of 0.08 eV and no spin–orbit coupling. Our own script unfolds its orbitals by projecting them on the host's Bloch states. A doped cell's band edge is where most of the weight of the host's edge state has gone, so the dopant's own states may lie in the gap beyond it. Where the dopant splits degenerate states, an edge or valley is the mean of those that fold onto one k-point of the cell. Changes are from the same cell with no dopant, and an edge's own shift is against the mean potential at the cores of the host's atoms beyond the dopant's neighbours. A share on an atom is that of the weight within all the atoms' spheres. Carriers count as free where over half of their orbital (or 35%, if that gives a whole number of them) lies on the host's few states nearest the edge, or nearly all on its nearest dozen, and the edge itself holds some. Two filled orbitals that share one such state evenly count as one. The plane waves reach 430 eV, with the PAW files Ga_d_GW, Hf_pv, In_d_GW, O_GW and Zn_GW. The undoped host's Fermi surface for that many carriers comes from fine k-meshes of its primitive cell, in the same method, at 0 K, and gives the rigid bands' values. The unfolded band's shift and slope at 2 pairs of k-points then give the values with the dopant, and those with the same carriers in a uniform background in its place. Those points lie away from the array's Bragg planes, on HSE06's surface for the nearest of 0.5, 1, 2 or 3 carriers in the cell. An ordered array also slows an orbital just by mixing in the host's states that it folds nearby, as a random alloy wouldn't. So the slope is divided by that which the same mixture of up to 14 of the nearest would have in the rigid bands. The Fermi level and the edges keep the array's repulsion between those states, except among nearly level ones, whose mean is taken. The optical mass is ne²/ε₀ωp², with ωp unscreened, so a measured plasma edge lies lower by about √ε∞. It has no enhancement by phonons. None of these functionals has the carriers' dynamical screening, which narrows a real doped crystal's gap, and only the hybrid has part of their exchange. The absorption edge is the lowest vertical transition that the carriers don't block, whether or not it's allowed, with no excitons or band tails. The band that holds no carriers is taken to shift as its edge does. The array folds host states near the conduction edge onto each other, and the dopant's self-consistent potential mixes them. The scattering potential is the root-mean-square matrix element between those that first become nearly level, about 1.51 eV from the edge and 0.73 Å⁻¹ apart, times the cell's volume. Where a second band is nearly level at the same wavevector, the mean includes the element with it too, which may be zero by symmetry. In the Born approximation the rate of scattering between them goes as its square. It isn't a mobility, and says nothing of scattering between other states. It's left out where the dopant mixes them strongly with further levels. Levels are from the doped cell's valence edge, and their ranges are over the k-points that were run. The dopant's own are the states with over a quarter of their weight on it, within the energies that were looked at.", "known_error": "The masses missed our check against measured plasma energies: for 10 pairs of host and dopant, HSE06's median error was 32%, and the meta-GGAs' 19 to 34%. In HSE06, Mo in In₂O₃ got no mass, and counts as a miss. P in Ge was within 1%, Sn in In₂O₃ about 10% too light, C in GaAs 45% too heavy, and Nb in SrTiO₃ 65% too light. Two labs' masses for Al in ZnO themselves differ by a factor of 1.8. The rise of the absorption edge, or of the Fermi level over the valence edge, missed our check: for 10 donors in oxides and GaN, HSE06's was always above the measured one, by a median of 0.24 eV, or 82%, and the meta-GGAs' by 0.23 to 0.29 eV. It had the right order in 39 of the 41 pairs of one lab's samples that differ by over 0.05 eV. The gap's narrowing by carriers missed our check: for Si in β-Ga₂O₃ and Zn in GaAs, HSE06 gave only about 12% of that inferred from measurements, and the meta-GGAs about 5%. In our tests on F in ZnO and Al in Si, a cutoff of 620 eV with finer grids moved the meta-GGAs' change of gap, Fermi level and mass by at most 1%. For Al in 54 atoms of Si, a finer k-mesh moved HSE06's by 3%, 1% and under 1%. The array's shape matters. For 147 dopants in two shapes of cell, scaled to one concentration, r²SCAN's change of gap differed by a median of 0.012 eV (28% of it), and for one in ten by over 0.04 eV, or more than its own size. Between two shapes of cell, for 120 donors and acceptors in r²SCAN, the dopant's effect on the Fermi level differed by a median of 0.006 eV (2% of its depth), and for one in ten by over 0.04 eV (9%). Its effect on the mass differed by under 4% of the mass for nine in ten. ", "HSE06, a screened hybrid": {"k_mesh": "2×2×2, shifted off Γ", "spin": "It was run without spin.", "outcome": "Each dopant gives 2 free electrons to the host's conduction band, or 2.7×10²¹ cm⁻³.", "undoped_gap_eV": 2.995, "gap_change_eV": -0.116, "conduction_edge": {"shift_eV": -0.31, "weight_kept_percent": 99, "on_the_dopant_percent": 1.0}, "valence_edge": {"shift_eV": -0.194, "weight_kept_percent": 57, "on_the_dopant_percent": 0.2, "split_between": [{"shift_eV": -0.631, "weight_percent": 7}, {"shift_eV": -0.194, "weight_percent": 56}]}, "free_electrons": {"with_the_dopant": {"fermi_level_above_the_conduction_edge_eV": 1.949, "fermi_level_above_the_valence_edge_eV": 4.827, "absorption_edge's_rise_eV": 1.834, "optical_mass_in_electron_masses": 0.593, "unscreened_plasma_energy_eV": 2.52}, "undoped_in_a_uniform_background": {"gap_change_eV": -0.2, "fermi_level_above_the_conduction_edge_eV": 2.001, "absorption_edge's_rise_eV": 1.803, "optical_mass_in_electron_masses": 0.591, "unscreened_plasma_energy_eV": 2.52}, "undoped_with_rigid_bands": {"fermi_level_above_the_conduction_edge_eV": 1.896, "absorption_edge's_rise_eV": 1.898, "optical_mass_in_electron_masses": 0.617, "optical_mass_by_axis": {"across c": 0.513}, "unscreened_plasma_energy_eV": 2.47, "states_at_the_fermi_level_per_eV_cm3": 3e+21}}, "band_at_the_fermi_surface": {"slope_over_the_undoped_band's": 1.04, "at_each_pair_of_k_points": [1.04, 1.04], "with_only_the_seven_nearest_put_down_to_the_array": 1.04, "with_the_array's_own_slowing": 1.03, "weight_kept_percent": 98, "on_the_dopant_percent": 1.1, "mostly_in_its_shell": "s", "on_the_replaced_atom_when_undoped_percent": 1.2}, "scattering_potential_for_electrons_eV_ang3": 17.0}, "r²SCAN, a meta-GGA": {"k_mesh": "5×5×5, through Γ", "spin": "It was run without spin.", "outcome": "Each dopant gives 2 free electrons to the host's conduction band, or 2.7×10²¹ cm⁻³.", "undoped_gap_eV": 1.749, "gap_change_eV": 0.124, "conduction_edge": {"shift_eV": -0.072, "weight_kept_percent": 99, "on_the_dopant_percent": 1.0}, "valence_edge": {"shift_eV": -0.196, "weight_kept_percent": 67, "on_the_dopant_percent": 0.3}, "free_electrons": {"with_the_dopant": {"fermi_level_above_the_conduction_edge_eV": 1.835, "fermi_level_above_the_valence_edge_eV": 3.708, "absorption_edge's_rise_eV": 1.961, "optical_mass_in_electron_masses": 0.632, "unscreened_plasma_energy_eV": 2.44}, "undoped_in_a_uniform_background": {"gap_change_eV": -0.001, "fermi_level_above_the_conduction_edge_eV": 1.888, "absorption_edge's_rise_eV": 1.889, "optical_mass_in_electron_masses": 0.63, "unscreened_plasma_energy_eV": 2.44}, "undoped_with_rigid_bands": {"fermi_level_above_the_conduction_edge_eV": 1.875, "absorption_edge's_rise_eV": 1.878, "optical_mass_in_electron_masses": 0.636, "optical_mass_by_axis": {"across c": 0.54}, "unscreened_plasma_energy_eV": 2.43, "states_at_the_fermi_level_per_eV_cm3": 3.1e+21}}, "band_at_the_fermi_surface": {"slope_over_the_undoped_band's": 1.01, "at_each_pair_of_k_points": [1.01, 1.0], "with_only_the_seven_nearest_put_down_to_the_array": 1.0, "with_the_array's_own_slowing": 1.0, "weight_kept_percent": 97, "on_the_dopant_percent": 1.0, "mostly_in_its_shell": "s", "on_the_replaced_atom_when_undoped_percent": 1.1}, "scattering_potential_for_electrons_eV_ang3": 8.0}, "TASK, a meta-GGA made for band gaps": {"k_mesh": "5×5×5, through Γ", "spin": "It was run without spin.", "outcome": "Each dopant gives 2 free electrons to the host's conduction band, or 2.7×10²¹ cm⁻³.", "undoped_gap_eV": 2.671, "gap_change_eV": 0.066, "conduction_edge": {"shift_eV": -0.146, "weight_kept_percent": 99, "on_the_dopant_percent": 0.9}, "valence_edge": {"shift_eV": -0.212, "weight_kept_percent": 69, "on_the_dopant_percent": 0.3}, "free_electrons": {"with_the_dopant": {"fermi_level_above_the_conduction_edge_eV": 1.767, "fermi_level_above_the_valence_edge_eV": 4.503, "absorption_edge's_rise_eV": 1.835, "optical_mass_in_electron_masses": 0.628, "unscreened_plasma_energy_eV": 2.45}, "undoped_in_a_uniform_background": {"gap_change_eV": -0.064, "fermi_level_above_the_conduction_edge_eV": 1.814, "absorption_edge's_rise_eV": 1.753, "optical_mass_in_electron_masses": 0.621, "unscreened_plasma_energy_eV": 2.46}, "undoped_with_rigid_bands": {"fermi_level_above_the_conduction_edge_eV": 1.793, "absorption_edge's_rise_eV": 1.796, "optical_mass_in_electron_masses": 0.636, "optical_mass_by_axis": {"across c": 0.53}, "unscreened_plasma_energy_eV": 2.43, "states_at_the_fermi_level_per_eV_cm3": 3.1e+21}}, "band_at_the_fermi_surface": {"slope_over_the_undoped_band's": 1.01, "at_each_pair_of_k_points": [1.03, 1.0], "with_only_the_seven_nearest_put_down_to_the_array": 1.01, "with_the_array's_own_slowing": 1.0, "weight_kept_percent": 97, "on_the_dopant_percent": 1.0, "mostly_in_its_shell": "s", "on_the_replaced_atom_when_undoped_percent": 1.1}, "scattering_potential_for_electrons_eV_ang3": 10.0, "dopant's_own_levels": [{"shell": "d", "lies": "in the conduction band", "mean_eV": 6.2, "range_eV": [5.99, 6.61], "filled_percent": 0, "on_the_dopant_percent": 49}], "energies_looked_at_eV": [-1.2, 6.2]}, "LAK, a meta-GGA made for gaps and bonding": {"k_mesh": "5×5×5, through Γ", "spin": "It was run without spin.", "outcome": "Each dopant gives 2 free electrons to the host's conduction band, or 2.7×10²¹ cm⁻³.", "undoped_gap_eV": 1.981, "gap_change_eV": 0.149, "conduction_edge": {"shift_eV": -0.05, "weight_kept_percent": 99, "on_the_dopant_percent": 1.0}, "valence_edge": {"shift_eV": -0.199, "weight_kept_percent": 68, "on_the_dopant_percent": 0.3}, "free_electrons": {"with_the_dopant": {"fermi_level_above_the_conduction_edge_eV": 1.806, "fermi_level_above_the_valence_edge_eV": 3.936, "absorption_edge's_rise_eV": 1.957, "optical_mass_in_electron_masses": 0.623, "unscreened_plasma_energy_eV": 2.46}, "undoped_in_a_uniform_background": {"gap_change_eV": 0.033, "fermi_level_above_the_conduction_edge_eV": 1.855, "absorption_edge's_rise_eV": 1.89, "optical_mass_in_electron_masses": 0.62, "unscreened_plasma_energy_eV": 2.46}, "undoped_with_rigid_bands": {"fermi_level_above_the_conduction_edge_eV": 1.848, "absorption_edge's_rise_eV": 1.85, "optical_mass_in_electron_masses": 0.624, "optical_mass_by_axis": {"across c": 0.535}, "unscreened_plasma_energy_eV": 2.45, "states_at_the_fermi_level_per_eV_cm3": 3.1e+21}}, "band_at_the_fermi_surface": {"slope_over_the_undoped_band's": 1.0, "at_each_pair_of_k_points": [1.0, 1.0], "with_only_the_seven_nearest_put_down_to_the_array": 1.0, "with_the_array's_own_slowing": 0.99, "weight_kept_percent": 97, "on_the_dopant_percent": 1.0, "mostly_in_its_shell": "s", "on_the_replaced_atom_when_undoped_percent": 1.2}, "scattering_potential_for_electrons_eV_ang3": 10.0}}, "run_times": ["PBEsol relaxation of a doped cell in VASP, 12 runs (28 to 63 atoms): 100 to 840 s each on 8 vCPUs (AMD EPYC, Intel Xeon).", "r²SCAN relaxation of a doped cell in VASP, 5 runs (63 atoms): 1,372 to 5,337 s each on 32 vCPUs (AMD EPYC, Intel Xeon).", "r²SCAN relaxation of a doped cell in VASP, 3 runs (28 atoms): 634 to 1,926 s each on 16 vCPUs (AMD EPYC).", "r²SCAN bands of the doped cell in VASP (63 atoms): 2,111 s on 32 vCPUs (AMD EPYC).", "r²SCAN stress of the doped cell in VASP (63 atoms): 4,170 s on 32 vCPUs (AMD EPYC).", "r²SCAN stress of the undoped cell in VASP (63 atoms): 3,792 s on 32 vCPUs (AMD EPYC).", "r²SCAN bands of the undoped cell in VASP (63 atoms): 1,882 s on 32 vCPUs (AMD EPYC).", "r²SCAN bands of the undoped cell with carriers in a uniform background in VASP (63 atoms): 2,279 s on 32 vCPUs (AMD EPYC).", "TASK bands of the doped cell in VASP (63 atoms): 7,903 s on 32 vCPUs (AMD EPYC).", "TASK bands of the undoped cell in VASP (63 atoms): 5,241 s on 32 vCPUs (AMD EPYC).", "TASK bands of the undoped cell with carriers in a uniform background in VASP (63 atoms): 2,999 s on 32 vCPUs (AMD EPYC).", "LAK bands of the doped cell in VASP (63 atoms): 2,415 s on 32 vCPUs (AMD EPYC).", "LAK bands of the undoped cell in VASP (63 atoms): 2,930 s on 32 vCPUs (AMD EPYC).", "LAK bands of the undoped cell with carriers in a uniform background in VASP (63 atoms): 2,734 s on 32 vCPUs (AMD EPYC).", "HSE06 bands of the doped cell in VASP (63 atoms): 8,580 s on 32 vCPUs (AMD EPYC).", "HSE06 bands of the undoped cell in VASP (63 atoms): 8,267 s on 32 vCPUs (AMD EPYC).", "HSE06 bands of the undoped cell with carriers in a uniform background in VASP (63 atoms): 8,188 s on 32 vCPUs (Intel Xeon)."]}